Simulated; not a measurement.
{"formula": "CoNi6Zn", "space_group": "P4/mmm", "property": "plasma frequency and Fermi velocity", "method": {"name": "r²SCAN", "program": "The DFT code and BoltzTraP2 26.3.1", "known_error": "In our tests on 28 metals, its plasma frequencies missed the measured ones by 13% in the median and were mostly too high, most of all in the magnets Fe and FeSn, at 1.7 and 2.6 times the measured."}, "notes": ["BoltzTraP2 interpolated the bands from 224 irreducible k-points. The sums over the Fermi surface are at 300 K, without spin–orbit coupling. The plasma frequency is Drude's, unscreened. All electrons are taken to have one mean free path λ, which isn't calculated. Correlations that make electrons heavier are left out.", "These are the figures of the magnetic order that is given, and can change much with that order.", "The remaining notes are on the crystal's structure and ground state.", "r²SCAN puts the magnetic metals Cr, Fe and Co too low in energy beside many of their compounds, so one that has been made can seem unstable, most of all where that element is among its competing phases.", "r²SCAN can give a metal moments that are too large, or that the real one lacks, and can choose the wrong order."], "values": {"plasma_frequency_eV": 5.47, "rms_fermi_velocity_1e5_m_per_s": 4.25, "resistivity_times_mean_free_path_1e-16_ohm_m2": 9.18, "lowest_plasma_frequency_eV": 4.97, "highest_plasma_frequency_eV": 5.7, "resistivity_times_mean_free_path_along_best_axis_1e-16_ohm_m2": 8.17, "resistivity_times_mean_free_path_along_worst_axis_1e-16_ohm_m2": 12.2, "spin_polarisation_of_current_percent": 59}, "structure": {"cell": {"a": 3.505, "c": 7.032}, "sites": [["Co", "1a", 0, 0, 0], ["Ni", "1c", 0.5, 0.5, 0], ["Ni", "1d", 0.5, 0.5, 0.5], ["Ni", "4i", 0, 0.5, 0.244], ["Zn", "1b", 0, 0, 0.5]], "relaxed_in": "r²SCAN", "starting_structure": "a calculated one from the Alexandria database"}, "ground_state": {"method": "r²SCAN", "program": "dft", "energy_above_hull_meV_per_atom": 5, "magnetic_order": "ferromagnetic"}, "notes_on_the_results": {"notes": ["The plasma frequency is 5.70 eV in the ab plane and 4.97 along c, with a root mean square of 5.47.", "The resistivity times λ is 8.17 × 10⁻¹⁶ Ω m² in the ab plane and 12.2 along c, with a harmonic mean of 9.18.", "The mean plasma frequency is 4.88 eV for the majority spin and 2.48 eV for the minority spin, which add in squares. In these sums the two spins have 0.15 and 0.53 states per eV and atom, with root-mean-square velocities of 8.08 and 2.19 × 10⁵ m/s. With one relaxation time, the current's spin polarisation is 59%, in favour of the majority spin."]}, "run_times": {"this_property": ["r²SCAN single point with band energies, 3 runs (8 atoms, 980 k-points, spin-polarised): from 13 s (bands at 105 k-points) to 27 s (bands at 320 k-points) on 16 vCPUs (AMD EPYC), summing to 57 s.", "BoltzTraP2, band interpolation and Boltzmann transport, 2 runs (8 atoms): 47 s (17 bands, 105 irreducible k-points) and 48 s (19 bands, 224 irreducible k-points) on 4 vCPUs (AMD EPYC).", "Together these used 22 vCPU-minutes."]}}